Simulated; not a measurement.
{"formula": "PdAs2", "space_group": "C2/c", "property": "orbital make-up of the electronic states", "method": {"name": "r²SCAN, with Löwdin's projections of the states", "program": "our DFT code", "known_error": "In our tests on 61 crystals, our DFT code and VASP agreed within 0.05 eV on a centre and 1 point on a share nine times in ten, but another choice of orbitals often changes a share by 10 to 60% of itself, and typically moves a centre by 0.1 eV, or by 0.3 for an early metal's d and 0.7 for a metal's p."}, "notes": ["Our DFT code projects the states on free atoms' orbitals, made orthogonal by Löwdin's method, and our own script averages over energy, so counts and shares are approximate.", "A shell's centre is the mean energy of the middle 80% of its filled states, over all its element's atoms, and its marks are the means around their 10% and 90% points. Its count includes its share of the bonds, so a formally empty shell has one too.", "Energies are from the valence-band top, and states are counted down to −12 eV, or −17 for As 4s and As 4p. A shell may have gaps between its marks, so its centre is a mean and needn't be a level. Weight in a distant band can pull a mark far out, and the centre too.", "The shares of the highest filled and the lowest empty state are means over any states that are degenerate with them. Those within 0.3 eV can differ, since a flatter band nearby can outweigh that state.", "The rest of the states lies in shells that aren't named, such as most elements' outer s, or in no orbital, as between the atoms. Most metals' empty p shells aren't projected on, so their neighbours' counts and shares take in part of that weight."], "caution": "The crystal's structure or ground state is in some doubt; see the notes after the results.", "values": {"filled_shells": {"Pd 4d": {"electrons_per_atom": 9.2, "centre_eV": -2.92, "lower_mark_eV": -4.9, "upper_mark_eV": -1.4}, "As 4s": {"electrons_per_atom": 1.6, "centre_eV": -11.0, "lower_mark_eV": -13.5, "upper_mark_eV": -5.6}, "As 4p": {"electrons_per_atom": 3.3, "centre_eV": -3.4, "lower_mark_eV": -7.6, "upper_mark_eV": -0.9}}, "shares_within_0.3_eV_of_the_valence_band_top_percent": {"As 4p": 55, "Pd 4d": 34, "As 4s": 2, "the rest": 9}, "shares_within_0.3_eV_of_the_conduction_band_bottom_percent": {"As 4p": 42, "Pd 4d": 32, "As 4s": 20, "the rest": 6}, "shares_of_the_highest_filled_state_percent": {"As 4p": 96, "As 4s": 1, "the rest": 3}, "shares_of_the_lowest_empty_state_percent": {"As 4p": 35, "Pd 4d": 31, "As 4s": 26, "the rest": 8}}, "structure": {"cell": {"a": 7.159, "b": 6.207, "c": 6.223, "beta": 120.17}, "sites": [["Pd", "4c", 0.25, 0.25, 0], ["As", "8f", 0.1958, 0.1154, 0.3337]], "relaxed_in": "r²SCAN", "starting_structure": "a calculated one from the Alexandria database"}, "ground_state": {"method": "r²SCAN", "program": "our DFT code", "energy_above_hull_meV_per_atom": 14, "magnetic_order": "none"}, "notes_on_the_results": {"notes": ["The remaining notes are on the crystal's structure and ground state.", "The crystal lies 14 meV per atom above another structure of this formula, a measured one (COD 9012346) in space group Pa-3.", "At its size, the gap in r²SCAN is typically 20 to 40% too narrow, by our tests, and can be under half the real one."]}, "run_times": {"this_property": ["Our DFT code, r²SCAN single point with density of states (6 atoms, 294 k-points, 1,859-point k-mesh for the density of states): 15 s on 16 vCPUs (AMD EPYC)."]}}